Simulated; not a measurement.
{"formula": "BaLaSi2", "space_group": "Amm2", "property": "electric field gradients and quadrupole couplings", "method": {"name": "r²SCAN", "program": "dft", "known_error": "These runs use the DFT code's usual PAW data, as the ground state did."}, "notes": ["The gradients are for atoms at rest. Vzz is the tensor's principal value of largest size. A coupling is the size of eQVzz/h, for the isotope's tabulated quadrupole moment Q (Stone, IAEA, INDC(NDS)-0833, 2021). A site's number counts its element's sites in the structure's order.", "The gradients are those of the magnetic state, whose order, uneven filling of the orbitals or slight distortion can give a site a gradient or an asymmetry that the structure's symmetry forbids. Where it makes a site's atoms differ, the largest is given. An NQR line leaves out the hyperfine field of that order, which would split it."], "caution": "Some of these results are doubtful; see the notes after them.", "structure": {"cell": {"a": 4.034, "b": 4.709, "c": 12.103}, "sites": [["Ba", "2a", 0, 0, 0], ["La", "2b", 0.5, 0, 0.2809], ["Si", "2a", 0, 0, 0.7157], ["Si", "2b", 0.5, 0, 0.5971]], "relaxed_in": "r²SCAN", "starting_structure": "a calculated one from the Alexandria database"}, "values": {"sites": {"Ba": {"Vzz_1e21_V_per_m2": 4.26, "asymmetry": 0.42, "isotope": "137Ba", "quadrupole_coupling_size_MHz": 24.3, "highest_NQR_line_MHz": 12.5}, "La": {"Vzz_1e21_V_per_m2": 7.56, "asymmetry": 0.8, "Vzz_axis": "along c", "isotope": "139La", "quadrupole_coupling_size_MHz": 37.7, "highest_NQR_line_MHz": 7.52}, "Si1": {"Vzz_1e21_V_per_m2": -2.64, "asymmetry": 0.82}, "Si2": {"Vzz_1e21_V_per_m2": -3.51, "asymmetry": 0.74}}}, "ground_state": {"method": "r²SCAN", "program": "dft", "energy_above_hull_meV_per_atom": 97, "magnetic_order": "antiferromagnetic"}, "notes_on_the_results": {"notes": ["At Ba, Si1 and Si2, a coarser mesh of k-points may change the gradient by up to a quarter, or by 0.04 × 10²¹ V/m² where it is small.", "Where the asymmetry is near 1, Vzz's sign and axis say little.", "The remaining notes are on the crystal's structure and ground state.", "The crystal lies 97 meV per atom above another structure of this formula, one from the Materials Project in space group Cmcm.", "Only some starts reach its moments, and DFT often gives such a metal moments that the real one lacks, so this one's may not be real."]}, "run_times": {"this_property": ["r²SCAN single point with electric field gradients (8 atoms, 1,760 k-points, spin-polarised): 66 s on 16 vCPUs (AMD EPYC).", "r²SCAN single point with electric field gradients on a coarser k-mesh as a check (8 atoms, 864 k-points, spin-polarised): 1.9 min on 16 vCPUs (Intel Xeon).", "Together these used 47 vCPU-minutes."]}}